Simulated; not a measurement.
{"formula": "Ti3NiIr2Zn2Al", "space_group": "Amm2", "property": "electric field gradients and quadrupole couplings", "method": {"name": "r²SCAN", "program": "our DFT code", "known_error": "These runs use our DFT code's usual PAW data, as the ground state did."}, "notes": ["The gradients are for atoms at rest. Vzz is the tensor's principal value of largest size. A coupling is the size of eQVzz/h, for the isotope's tabulated quadrupole moment Q (Stone, IAEA, INDC(NDS)-0833, 2021). A site's number counts its element's sites in the structure's order.", "Spin–orbit coupling is left out, which can move the gradients at and beside Ir. In our tests it moved some heavy elements' by next to nothing, and Bi's in Bi₂Se₃ by over half.", "The gradients are those of the magnetic state, whose order, uneven filling of the orbitals or slight distortion can give a site a gradient or an asymmetry that the structure's symmetry forbids. Where it makes a site's atoms differ, the largest is given. An NQR line leaves out the hyperfine field of that order, which would split it."], "caution": "Some of these results are doubtful; see the notes after them.", "values": {"sites": {"Ti1": {"Vzz_1e21_V_per_m2": -2.77, "asymmetry": 0.46, "isotope": "49Ti", "quadrupole_coupling_size_MHz": 16.5, "highest_NQR_line_MHz": 3.46}, "Ti2": {"Vzz_1e21_V_per_m2": -3.26, "asymmetry": 0.73, "isotope": "49Ti", "quadrupole_coupling_size_MHz": 19.5, "highest_NQR_line_MHz": 3.93}, "Ni": {"Vzz_1e21_V_per_m2": 5.27, "asymmetry": 0.1, "isotope": "61Ni", "quadrupole_coupling_size_MHz": 20.6, "highest_NQR_line_MHz": 10.3}, "Ir": {"Vzz_1e21_V_per_m2": 9.12, "asymmetry": 0.22, "Vzz_axis": "along a", "isotope": "191Ir", "quadrupole_coupling_size_MHz": 180, "highest_NQR_line_MHz": 90.7}, "Zn": {"Vzz_1e21_V_per_m2": 3.79, "asymmetry": 0.33, "isotope": "67Zn", "quadrupole_coupling_size_MHz": 11.2, "highest_NQR_line_MHz": 3.29}, "Al": {"Vzz_1e21_V_per_m2": 1.29, "asymmetry": 0.42, "isotope": "27Al", "quadrupole_coupling_size_MHz": 4.57, "highest_NQR_line_MHz": 1.33}}}, "structure": {"cell": {"a": 2.938, "b": 12.421, "c": 7.13}, "sites": [["Ti", "2a", 0, 0, 0], ["Ti", "4d", 0, 0.1974, 0.4292], ["Ni", "2a", 0, 0, 0.618], ["Ir", "4e", 0.5, 0.1632, 0.1242], ["Zn", "4e", 0.5, 0.1363, 0.7543], ["Al", "2b", 0.5, 0, 0.3544]], "relaxed_in": "r²SCAN", "starting_structure": "a calculated one from the Open Quantum Materials Database"}, "ground_state": {"method": "r²SCAN", "program": "our DFT code", "energy_above_hull_meV_per_atom": 30, "magnetic_order": "ferromagnetic", "kind_of_order_is_decided_in_this_method": false}, "notes_on_the_results": {"notes": ["By Löwdin's projections in our DFT code, Ir's d orbitals hold 8.07 electrons, and dxy + dx²−y² − (dxz + dyz)/2 − dz² is +0.09, with z along the axis of Vzz. These counts move charge from anions to cations, so they compare only between sites with like neighbours, and to about 0.03 electron. A positive imbalance makes Vzz more positive, but uneven p orbitals, which aren't counted, often outweigh it.", "The gradient at Ir is less sure than the known error says.", "The gradient at Ni is less sure than the known error says. In our repeats of gradients over 0.3 × 10²¹ V/m² that passed our other checks, our DFT code's and VASP's sizes differed by over a quarter at 17 of 48 sites of Ni, against 4% of the sites of most other elements.", "At Ti1, Ti2, Ni, Zn and Al, a coarser mesh of k-points may change the gradient by up to a quarter, or by 0.04 × 10²¹ V/m² where it is small.", "The remaining notes are on the crystal's structure and ground state.", "The magnetic order is undecided, since the lowest states are too close to rank with confidence. DFT often gives a metal weak moments that the real one lacks, so this one's may not be real."]}, "run_times": {"this_property": ["Our DFT code, r²SCAN single point with electric field gradients (9 atoms, 3,072 k-points, spin-polarised): 4.2 min on 16 vCPUs (Intel Xeon).", "Our DFT code, r²SCAN single point with electric field gradients on a coarser k-mesh as a check (9 atoms, 1,440 k-points, spin-polarised): 3.5 min on 16 vCPUs (Intel Xeon).", "Our DFT code, r²SCAN single point (9 atoms, 660 k-points, spin-polarised): 59 s on 16 vCPUs (AMD EPYC).", "Together these used 2.3 vCPU-hours."]}}